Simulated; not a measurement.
{"formula": "Zn2V3O8", "space_group": "P-1", "property": "effective masses", "method": {"name": "r²SCAN+U without spin–orbit coupling or phonons, as the bare bands' conductivity masses, averaged over each edge's carriers at 300 K", "program": "The DFT code and BoltzTraP2 26.3.1"}, "notes": ["A carrier's mass is the harmonic mean over directions.", "The distance to the next band is the least at one k-point, among the states within 0.1 eV of the edge.", "The moments are held in their order, which a real crystal may have lost at 300 K. Another order, even of nearly the same energy, can halve or double a heavy mass.", "Values are capped at 50 mₑ. A heavier mass is only rough, and the interpolation's noise can make it far too light.", "These masses can depend strongly on the U, and with the same U two codes differed by a quarter in one of our tests. Real carriers in such a crystal may hop as small polarons, which are left out.", "The remaining notes are on the crystal's structure and ground state.", "r²SCAN+U can choose the wrong magnetic order, or give one to a crystal that really has none.", "A U can give moments to a compound with one d electron that really has none, as it does the metal SrVO₃, and VO₂, whose ions really pair.", "With a U, an order of the d orbitals can distort a crystal far more than it really does."], "caution": "Some of these results are doubtful; see the notes after them.", "values": {"electron_mass_mₑ": 5.0, "electron_masses_by_direction_mₑ": {"at 2° from b": 2.3, "at 11° from the normal to the bc plane": 6.1, "at 2° from the normal to the ab plane": "over 50"}, "electron_density_of_states_mass_mₑ": 6.8, "effective_density_of_conduction_states_at_300_K_per_cm3": 4.5e+20, "distance_to_the_next_conduction_band_of_its_spin_eV": 0.08, "hole_mass_mₑ": 4.3, "hole_masses_by_direction_mₑ": {"at 36° from the normal to the bc plane": 2.7, "at 15° from the normal to the ab plane": 3.4, "at 37° from a": 26}, "hole_density_of_states_mass_mₑ": 4.9, "effective_density_of_valence_states_at_300_K_per_cm3": 2.7e+20, "distance_to_the_next_valence_band_of_its_spin_eV": 0.05}, "structure": {"cell": {"a": 4.971, "b": 5.875, "c": 5.892, "alpha": 60.24, "beta": 73.7, "gamma": 72.53}, "sites": [["Zn", "2i", 0.142, 0.3172, 0.3058], ["V", "1a", 0, 0, 0], ["V", "2i", 0.4962, 0.2601, 0.7275], ["O", "2i", 0.2459, 0.6714, 0.1277], ["O", "2i", 0.2566, 0.1178, 0.1032], ["O", "2i", 0.2607, 0.1292, 0.658], ["O", "2i", 0.277, 0.6126, 0.609]], "relaxed_in": "r²SCAN+U (U = 1 eV on V)", "starting_structure": "a calculated one from the Alexandria database"}, "ground_state": {"method": "r²SCAN+U", "program": "dft", "energy_above_hull_meV_per_atom": 31, "magnetic_order": "antiferromagnetic"}, "notes_on_the_results": {"notes": ["Electrons: 2.31 mₑ at 2° from b, 6.11 at 11° from the normal to the bc plane and 120 at 2° from the normal to the ab plane, with a harmonic mean of 4.97. Their density-of-states mass, with all bands and valleys, is 6.85 mₑ. At the edge's own wavevector, the next band of its spin lies 0.21 eV higher. Among the states within 0.1 eV of the edge, that vertical distance falls to about 0.08 eV.", "The gap of these bands, 0.98 eV, is well under HSE06's, 2.57, but HSE06 can overstate the gaps of such compounds, so either may be the nearer.", "The magnetic cell is twice as large as the crystal's primitive cell. That folds the bands, so the next band can be the same one, brought from another wavevector.", "The remaining notes are on the crystal's structure and ground state.", "The crystal's relaxation began in space group C2/m with 13 atoms in the primitive cell, and didn't keep that symmetry."], "on_the_method": {"known_error": "We have no test on magnets or on bands as narrow as its electrons' and holes', whose masses depend strongly on the functional and the U, and whose real carriers often hop as small polarons."}}, "run_times": {"this_property": ["r²SCAN+U single point with band energies, 6 runs (26 atoms, 192 k-points, spin-polarised): from 2.0 min (bands at 14 k-points) to 5.0 min (bands at 320 k-points) on 16 vCPUs, summing to 21 min.", "BoltzTraP2, band interpolation and Boltzmann transport (26 atoms, 14 bands, 355 irreducible k-points): 10 s on 4 vCPUs (AMD EPYC).", "Together these used 5.5 vCPU-hours."]}}